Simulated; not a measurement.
{"formula": "Zr2FeGe", "space_group": "P2_1/m", "property": "magnetic ordering temperature, exchange couplings and magnons", "method": {"name": "r²SCAN linear response, with a classical Monte Carlo", "program": "The DFT code and UppASD 6.0.2"}, "notes": ["The spins are turned slightly, with all the electrons free to relax, and the energy is mapped on E = −Σ J e·e over pairs of unit vectors, so a positive J favours parallel spins.", "The Curie–Weiss temperature is much rougher than an ordering temperature, and can have the wrong sign where couplings compete.", "A coupling's neighbours are the number of such pairs that an atom of its first site has, on average.", "An element's sites are numbered as they come in the structure.", "The remaining notes are on the crystal's structure and ground state.", "r²SCAN puts the magnetic metals Cr, Fe and Co too low in energy beside many of their compounds, so one that has been made can seem unstable, most of all where that element is among its competing phases.", "r²SCAN can give a metal moments that are too large, or that the real one lacks, and can choose the wrong order."], "caution": "Some of these results are doubtful; see the notes after them.", "structure": {"cell": {"a": 5.481, "b": 3.973, "c": 7.102, "beta": 109.35}, "sites": [["Zr", "2e", 0.2052, 0.25, 0.4381], ["Zr", "2e", 0.2108, 0.25, 0.914], ["Fe", "2e", 0.6594, 0.25, 0.286], ["Ge", "2e", 0.6539, 0.25, 0.7896]], "relaxed_in": "r²SCAN", "starting_structure": "a guess, made by putting other elements into a known structure and scaling its cell"}, "values": {"neel_temperature_K": 542, "mean_field_temperature_K": 733, "curie_weiss_temperature_K": -423, "model_keeps_the_order": true, "magnon_bandwidth_meV": 375, "fastest_magnon_speed_km_per_s": 110, "slowest_magnon_speed_km_per_s": 87, "mean_spins_with_what_they_induce_μB": {"Fe": 1.35}, "chief_couplings": [{"pair": "Fe–Fe", "distance_Å": 3.97, "neighbours": 2, "spins": "parallel", "J_meV": 20.3}, {"pair": "Fe–Fe", "distance_Å": 4.34, "neighbours": 2, "spins": "opposed", "J_meV": -23.0}, {"pair": "Fe–Fe", "distance_Å": 4.43, "neighbours": 2, "spins": "opposed", "J_meV": -30.1}, {"pair": "Fe–Fe", "distance_Å": 4.44, "neighbours": 2, "spins": "opposed", "J_meV": -14.8}, {"pair": "Fe–Fe", "distance_Å": 5.48, "neighbours": 2, "spins": "parallel", "J_meV": 5.9}, {"pair": "Fe–Fe", "distance_Å": 6.67, "neighbours": 2, "spins": "opposed", "J_meV": -7.0}]}, "ground_state": {"method": "r²SCAN", "program": "dft", "energy_above_hull_meV_per_atom": 150, "magnetic_order": "antiferromagnetic"}, "notes_on_the_results": {"notes": ["In this calculation it is a metal. The moment on Zr2 (0.27 μB) counts as induced, and not as a spin. Induced moments are by Hirshfeld's partitioning.", "All of one atom's couplings add up to: Fe +190 meV. In such a sum each counts as positive where it favours this order. The model fades them out between 12 and 24 Å, and each sum is of the faded ones, though the chief couplings are given whole. In the model, parallel spins lie 150 meV per spin above this order, with the structure held.", "In the model this order is stable against every small turn, so no spiral, canting or other order lies lower.", "The magnons are from linear spin-wave theory without anisotropy. The higher magnons would be broadened by the electrons' spin flips.", "The response is on a k-mesh of 700 points, with a smearing of 0.1 eV.", "A metal's distant couplings converge slowly. In our test on 142 metals of up to 16 atoms, by the force theorem, a k-mesh 1.5 times as fine, with the couplings faded out by 36 Å, changed the mean-field temperature by a median 1%. It changed those stiffnesses and magnon speeds that we would give as values by a median 3%, and one in ten by over 14%, and it reversed the order's stability against small turns in 9 of the metals."]}, "run_times": {"this_property": ["r²SCAN single point (8 atoms, 100 k-points, spin-polarised, light settings): 15 s on 4 vCPUs (AMD EPYC).", "r²SCAN single point with exchange couplings (8 atoms, 700 k-points, spin-polarised): 14 min on 16 vCPUs (Intel Xeon).", "UppASD, classical Heisenberg Monte Carlo temperature scan with the model's ground state and spin waves (2 spins and 796 couplings per cell, supercells of some thousands of spins): 6.4 min on 2 vCPUs (AMD EPYC).", "Together these used 4.0 vCPU-hours."]}}